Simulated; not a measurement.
{"formula": "YbCr4Al8", "space_group": "I4/mmm", "property": "orbital make-up of the electronic states", "method": {"name": "r²SCAN, with Löwdin's projections of the states", "program": "our DFT code", "known_error": "In our tests on 61 crystals, our DFT code and VASP agreed within 0.05 eV on a centre and 1 point on a share nine times in ten, but another choice of orbitals often changes a share by 10 to 60% of itself, and typically moves a centre by 0.1 eV, or by 0.3 for an early metal's d and 0.7 for a metal's p."}, "notes": ["Our DFT code projects the states on free atoms' orbitals, made orthogonal by Löwdin's method, and our own script averages over energy, so counts and shares are approximate.", "A shell's centre is the mean energy of the middle 80% of its filled states, over all its element's atoms, and its marks are the means around their 10% and 90% points. Its count includes its share of the bonds, so a formally empty shell has one too.", "Energies are from the Fermi level, and states are counted down to −12 eV, or −17 for Yb 5d, Cr 3d and Al 3p. A shell may have gaps between its marks, so its centre is a mean and needn't be a level. Weight in a distant band can pull a mark far out, and the centre too.", "Densities of states are of both spins, and are converged to about 5%, except beside narrow peaks and in dips. Those at the Fermi level are averaged over about 0.1 eV, so beside a steep edge they take in its tail.", "The rest of the states lies in shells that aren't named, such as most elements' outer s, or in no orbital, as between the atoms. Most metals' empty p shells aren't projected on, so their neighbours' counts and shares take in part of that weight.", "The d shell of Yb is wide enough to take in part of the neighbours' states, so its weight in the filled states and at the Fermi level can be too high.", "These states are calculated without spin–orbit coupling, which would split Yb 4f.", "The remaining notes are on the crystal's structure and ground state.", "r²SCAN binds trivalent Yb too weakly, by about 0.6 eV for each Yb atom beyond its usual error, and divalent YbCl₂ by 0.4, in our tests against measurement. It also puts Yb's filled 4f levels too high, which narrows the gap of a compound of divalent Yb or closes it. r²SCAN puts the magnetic metals Cr, Fe and Co too low in energy beside many of their compounds, so one that has been made can seem unstable, most of all where that element is among its competing phases.", "r²SCAN can give a metal moments that are too large, or that the real one lacks, and can choose the wrong order."], "caution": "The crystal's structure or ground state is in some doubt; see the notes after the results.", "values": {"filled_shells": {"Yb 5d": {"electrons_per_atom": 2.2, "centre_eV": -2.99, "lower_mark_eV": -7.3, "upper_mark_eV": -0.5}, "Yb 4f": {"electrons_per_atom": 13.7, "centre_eV": -0.24, "lower_mark_eV": -0.4, "upper_mark_eV": -0.2}, "Cr 3d": {"electrons_per_atom": 5.1, "centre_eV": -2.35, "lower_mark_eV": -4.2, "upper_mark_eV": -1.0}, "Al 3p": {"electrons_per_atom": 2.2, "centre_eV": -3.49, "lower_mark_eV": -7.4, "upper_mark_eV": -0.9}}, "states_at_the_fermi_level_per_eV_per_atom": 0.38, "mean_states_per_eV_per_atom_in_ranges_from_the_fermi_level": {"−1.5 to 0 eV": 1.14, "−0.3 to 0 eV": 3.43, "0 to 0.3 eV": 0.25, "0 to 1.5 eV": 0.56}, "shares_at_the_fermi_level_percent": {"Yb 4f": 45, "Cr 3d": 23, "Al 3p": 21, "Yb 5d": 4, "the rest": 8}, "states_at_the_fermi_level_per_eV_per_atom_of_its_element": {"Yb 5d": 0.2, "Yb 4f": 2.19, "Cr 3d": 0.28, "Al 3p": 0.13}}, "structure": {"cell": {"a": 9.015, "c": 5.206}, "sites": [["Yb", "2a", 0, 0, 0], ["Cr", "8f", 0.25, 0.25, 0.25], ["Al", "8i", 0.3467, 0, 0], ["Al", "8j", 0.2749, 0.5, 0]], "relaxed_in": "r²SCAN", "starting_structure": "a calculated one from the Materials Project"}, "ground_state": {"method": "r²SCAN", "program": "our DFT code", "energy_above_hull_meV_per_atom": 5, "magnetic_order": "antiferromagnetic"}, "notes_on_the_results": {"notes": ["Within 1.5 eV of the Fermi level the density of states, per eV and atom and averaged over about 0.1 eV, is highest (4.74) at −0.25 eV. It stays above half of that from −0.38 to −0.12 eV. Within 1.5 eV of the Fermi level it is lowest (0.24) at +0.15 eV.", "The remaining notes are on the crystal's structure and ground state.", "Spin–orbit coupling takes the ground state's density of states at the Fermi level from 0.38 to 0.95 per eV per atom. So large a change may come from a sharp peak, and is then unreliable."]}, "run_times": {"this_property": ["Our DFT code, r²SCAN single point with density of states (26 atoms, 112 k-points, 832-point k-mesh for the density of states, spin-polarised): 89 s on 16 vCPUs (Intel Xeon)."]}}